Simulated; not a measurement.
{"formula": "Ca2PuTiN4", "space_group": "P2/m", "property": "relaxed structure and formation energy", "method": {"name": "r²SCAN", "program": "dft", "known_error": "On compounds of Pa to Cm in our tests, with or without rVV10, it missed over 50 measured formation enthalpies by 0.07 to 0.08 eV per atom and 147 volumes by 2.2% on average."}, "notes": ["A learned potential took the relaxation's first steps, and DFT finished it. No distortion of lower symmetry was looked for, except any that an order of spins or orbitals brings, so the crystal may be unstable against one.", "The values with spin–orbit coupling rest on a further run, with no atom moved and the spins started along c. All the others leave it out. With Pa to Cm we haven't tested the coupling's effect on the formation energy against measurement, and it can differ much between functionals and between programs.", "The hull is built from a list of measured and predicted phases of these elements, in the same method. Most of those were relaxed by a learned potential and then loosely by DFT, which in a few left the potential's cell as it was.", "In our tests the cohesive energies of 22 transition metals missed by 0.4 eV per atom on average, and a compound carries its elements' errors in proportion.", "In our tests the cohesive energies of Th to Cm missed by up to 1 eV per atom.", "The density takes Pu's mass number as 244.", "The states at the Fermi level are averaged over about 0.1 eV.", "A label such as Ca1 counts that element's sites, in the structure's order.", "Through its 6 N, Ca1 shares edges with 6 Ca, 4 Pu and 2 Ti, and corners with 6 Ti. Through its 6 N, Ca2 shares edges with 6 Ca, 2 Pu and 4 Ti, and corners with 6 Pu. Through its 6 N, Pu shares edges with 6 Ca, 2 Pu and 4 Ti, and corners with 6 Ca. Through its 6 N, Ti shares edges with 6 Ca, 4 Pu and 2 Ti, and corners with 6 Ca.", "Our list of phases has no other structure of this formula, so none was compared.", "A partly filled 5f shell has several states in r²SCAN, and a calculation can end in one that is up to 0.1 eV per atom above the lowest, with another gap and another ranking of the magnetic orders. In our tests, r²SCAN's volumes for metals with moments on plutonium ran from 6% too small to 10% too large.", "The moments on plutonium are the spins alone, without the orbital moment, which opposes the spin and is usually as large or larger. The real moments on plutonium, and their order, may be quite different, and in many such metals they vanish.", "Plutonium has no stable isotope, so this crystal is radioactive.", "r²SCAN can give a metal moments that are too large, or that the real one lacks, and can choose the wrong order."], "caution": "Some of these results are doubtful; see the notes after them.", "values": {"formation_energy_eV_per_atom": -1.471, "energy_above_hull_meV_per_atom": 73, "cohesive_energy_eV_per_atom": 5.38, "band_gap_eV": 0.0, "states_at_fermi_level_per_eV_per_atom": 0.07, "unenhanced_sommerfeld_coefficient_mJ_per_K2_per_mol_of_atoms": 0.15, "density_g_per_cm3": 6.72, "volume_Å3_per_atom": 13.23, "magnetic_order": "ferromagnetic", "kind_of_order_is_decided_in_this_method": false, "net_moment_μB_per_formula_unit": 4.0, "formation_energy_with_spin_orbit_eV_per_atom": -1.498, "band_gap_with_spin_orbit_eV": 0.0, "states_at_fermi_level_with_spin_orbit_per_eV_per_atom": 0.19, "dimensions_of_bonding": 3, "is_polar": false, "nearest_neighbours_Å": {"Ti–N": 2.13, "Pu–N": 2.28, "Ca–N": 2.44}, "neighbours": {"Ca1": "6 N (4 at 2.53 and 2 at 2.57 Å) [CaN₆ octahedron, angles 82 to 98°]", "Ca2": "6 N (2 at 2.44 and 4 at 2.46 Å) [CaN₆ octahedron, angles 80 to 100°]", "Pu": "6 N (2 at 2.28 and 4 at 2.31 Å), 4 Ti at 3.31 Å and 2 Pu at 3.33 Å [PuN₆ octahedron, angles 82 to 98°]", "Ti": "6 N (2 at 2.13 and 4 at 2.23 Å), 4 Pu at 3.31 Å and 2 Ti at 3.33 Å [TiN₆ octahedron, angles 83 to 97°]", "N1": "1 Ti at 2.13 Å, 2 Pu at 2.31 Å and 3 Ca (2 at 2.46 and 1 at 2.57 Å)", "N2": "2 Ti at 2.23 Å, 1 Pu at 2.28 Å and 3 Ca (1 at 2.44 and 2 at 2.53 Å)"}, "shortest_distances_of_other_pairs_Å": {"Ca–Ca": 3.31, "Ca–Pu": 3.37, "Ca–Ti": 3.37}, "lowest_mixture_of_other_formulas": [{"formula": "CaPuN2", "space_group": "R-3m", "share_of_atoms": 0.5, "formation_energy_eV_per_atom": -1.448, "structure_is_from": "Alexandria"}, {"formula": "CaTiN2", "space_group": "Pmmn", "share_of_atoms": 0.5, "formation_energy_eV_per_atom": -1.64}], "energy_above_that_mixture_meV_per_atom": 73}, "structure": {"cell": {"a": 5.721, "b": 3.329, "c": 5.859, "beta": 108.42}, "sites": [["Ca", "1a", 0, 0, 0], ["Ca", "1e", 0.5, 0.5, 0], ["Pu", "1f", 0, 0.5, 0.5], ["Ti", "1g", 0.5, 0, 0.5], ["N", "2m", 0.2594, 0, 0.7125], ["N", "2n", 0.2731, 0.5, 0.2888]], "relaxed_in": "r²SCAN", "before_relaxation": {"source": "a calculated one from the Alexandria database", "space_group": "P2/m", "cell": {"a": 5.685, "b": 3.352, "c": 5.858, "beta": 108.11}, "sites": [["Ca", "1a", 0, 0, 0], ["Ca", "1e", 0.5, 0.5, 0], ["Pu", "1f", 0, 0.5, 0.5], ["Ti", "1g", 0.5, 0, 0.5], ["N", "2m", 0.2539, 0, 0.7098], ["N", "2n", 0.2681, 0.5, 0.2909]]}}, "notes_on_the_results": {"notes": ["Another state ties with parallel spins, which are shown by convention.", "The formation energy is relative to fcc Ca, distorted δ-Pu (not its usual form, antiferromagnetic in r²SCAN, unlike the real metal), ω-Ti (lower in r²SCAN than its usual form) and N₂ molecules.", "The magnetic order is undecided, since the lowest states are too close to rank with confidence.", "It has no gap, as the valence and conduction bands overlap, by at least 0.25 eV. DFT can miss strong correlation in the 5f bands of plutonium, so the real states at the Fermi level may be quite different.", "With spin–orbit coupling it has no gap, as the valence and conduction bands, of both spins together, overlap by at least 0.35 eV. Without it there is none, as they overlap by at least 0.25 eV. The two overlaps come from different k-points, so a change in them needn't all be the coupling's.", "Its bands, in r²SCAN, touch or overlap only slightly, and that functional can close a real gap."]}, "run_times": {"relaxation_and_ground_state": ["The learned potential PET-OMat, first guess at the structure, which DFT may not use (8 atoms): 10 s on 4 vCPUs (AMD EPYC).", "r²SCAN single point, 6 runs (8 atoms, spin-polarised): from 2.2 min to 3.6 min (both of those: 324 k-points, light settings) on 4 vCPUs (Intel Xeon), summing to 18 min.", "r²SCAN single point, 13 runs (spin-polarised): from 21 s (16 atoms, 162 k-points, light settings) to 3.2 min (8 atoms, 960 k-points) on 16 vCPUs, summing to 18 min.", "r²SCAN relaxation, 4 runs (spin-polarised): from 1.9 min (16 atoms, 192 k-points, 7 steps) to 7.2 min (16 atoms, 189 k-points, 7 steps) on 16 vCPUs (Intel Xeon), summing to 20 min.", "r²SCAN single point with band energies, 4 runs (8 atoms, 960 k-points, spin-polarised): from 3.1 min (bands at 31 k-points) to 7.9 min (bands at 17 k-points) on 16 vCPUs (Intel Xeon), summing to 19 min.", "r²SCAN single point with density of states (8 atoms, 180 k-points, 1,440-point k-mesh for the density of states, spin-polarised): 58 s on 16 vCPUs (Intel Xeon).", "r²SCAN+SOC single point with density of states (8 atoms, 180 k-points, 1,440-point k-mesh for the density of states): 3.5 min on 16 vCPUs (Intel Xeon).", "r²SCAN+SOC single point with band energies (8 atoms, 180 k-points, bands at 20 k-points): 16 min on 16 vCPUs (Intel Xeon).", "Together these used 22 vCPU-hours."]}}